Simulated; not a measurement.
{"material": "amorphous As₃₁Ge₇Se₆₂", "nominal_atomic_percent": {"As": 31.0, "Ge": 7.0, "Se": 62.0}, "how_its_cells_were_made": "A learned potential (a NEP) cooled 6 melts of about 100 atoms (starting temperature 1200 K) at 0.7 K/ps, under 0.3 GPa, and another, PET-MAD, annealed them. VASP, in r²SCAN+rVV10 without spin, then relaxed each glass's atoms and volume at 0 K. The melts were cooled under a load, which was chosen to bring six trial glasses near their measured densities. So fast a quench leaves more disorder than a real glass has, and the composition may really crystallise or unmix.", "cell": "Number 2 of 6. One cell's values scatter about the glass's.", "atoms_in_the_cell": {"As": 32, "Ge": 7, "Se": 64}, "structure": {"method": "A learned potential's quench, last relaxed in r²SCAN+rVV10 by our DFT code.", "cubic_cell_side_angstrom": 14.593, "positions_angstrom": {"As": [[6.18, 8.31, 1.06], [1.3, 4.62, 7.5], [2.76, 13.36, 9.65], [11.11, 8.59, 13.19], [13.53, 0.64, 5.85], [11.67, 12.91, 14.12], [5.19, 6.32, 13.11], [0.08, 0.36, 13.17], [0.36, 4.47, 13.53], [3.62, 11.31, 12.48], [2.04, 7.98, 7.7], [13.7, 12.75, 6.21], [8.02, 7.47, 4.21], [0.35, 11.76, 13.44], [1.21, 9.94, 5.46], [11.29, 2.97, 12.09], [5.74, 11.23, 6.65], [7.79, 14.05, 4.01], [9.27, 4.95, 1.31], [12.12, 7.56, 8.15], [9.93, 6.76, 7.28], [12.74, 6.25, 0.76], [5.65, 1.47, 2.14], [2.03, 7.15, 0.23], [11.51, 13.93, 3.13], [9.45, 10.06, 6.84], [3.39, 5.79, 10.21], [4.97, 4.59, 5.52], [9.42, 10.64, 11.33], [8.12, 2.47, 13.9], [7.84, 3.1, 3.9], [2.48, 2.35, 0.51]], "Ge": [[1.23, 1.24, 8.35], [6.53, 10.95, 3.31], [13.53, 7.07, 4.27], [2.6, 6.61, 3.17], [7.52, 12.88, 9.53], [10.67, 14.05, 10.9], [8.19, 4.27, 6.8]], "Se": [[13.77, 9.38, 4.14], [6.16, 4.85, 3.45], [3.58, 4.24, 8.33], [12.52, 0.56, 14.31], [10.04, 2.68, 0.73], [6.84, 8.06, 13.34], [13.32, 11.46, 0.58], [9.45, 10.18, 13.76], [10.16, 8.31, 11.03], [6.21, 10.73, 0.96], [7.16, 14.25, 1.65], [11.64, 6.46, 2.89], [3.22, 7.77, 12.84], [7.18, 0.09, 11.04], [8.43, 8.4, 8.23], [8.94, 3.51, 11.87], [2.42, 11.18, 14.53], [13.62, 5.98, 12.13], [1.07, 12.26, 4.92], [12.14, 4.81, 10.71], [8.89, 14.05, 12.5], [9.88, 0.6, 4.39], [10.65, 6.1, 14.08], [7.19, 4.52, 0.27], [3.92, 7.93, 9.21], [1.29, 1.12, 5.96], [0.47, 5.56, 3.27], [0.37, 2.51, 12.13], [4.94, 12.22, 4.49], [8.69, 11.83, 3.81], [2.58, 8.71, 2.09], [8.45, 7.8, 1.81], [3.81, 0.46, 3.35], [14.52, 3.14, 8.83], [1.87, 10.53, 10.83], [1.36, 0.25, 0.6], [5.79, 5.75, 10.86], [3.5, 5.47, 1.27], [3.69, 10.72, 7.51], [6.13, 13.46, 7.76], [3.43, 1.09, 9.16], [0.76, 6.4, 9.05], [13.42, 0.71, 3.45], [7.1, 10.78, 10.62], [13.31, 3.88, 0.6], [2.73, 2.52, 2.92], [0.47, 9.83, 7.79], [9.95, 8.9, 4.77], [3.31, 13.66, 11.97], [0.16, 9.7, 12.2], [6.07, 8.87, 4.35], [9.6, 4.46, 4.89], [7.14, 2.24, 6.08], [9.51, 4.84, 8.71], [3.61, 6.6, 5.29], [11.77, 9.83, 7.57], [13.04, 6.1, 6.37], [11.89, 12.19, 4.78], [12.23, 12.45, 11.8], [0.36, 13.93, 9.44], [9.85, 13.03, 8.91], [11.56, 1.51, 10.15], [6.44, 5.86, 6.98], [4.72, 1.66, 14.49]]}}, "density": {"method": "The volume that VASP's r²SCAN+rVV10 gave after the learned potential's quench.", "known_error": "It was about 4% under the measured density in 32 chalcogenide glasses and films.", "g_per_cm3": 4.25}, "thermal_conductivity": {"method": "Calculated by the harmonic theory of Allen and Feldman, in r²SCAN+rVV10 without spin, by our plane-wave PAW DFT code. That relaxed the cell's atoms again at its volume, to 0.003 eV/Å, and found its force constants by perturbation theory, at 300 eV and Γ. They were interpolated to 4×4×4 wavevectors, with the long-ranged forces of the Born charges. A mode's diffusivity sums its couplings to the others by the heat flux, and we gave that sum's delta function a Gaussian's standard deviation of 0.39 meV, which is four spacings of the lower half of the modes. The modes have Bose–Einstein statistics, and the structure is frozen at every temperature. Anharmonicity, the long free paths of sound waves, any electrons' heat and a film's interfaces are left out.", "known_error": "It usually reads low, and it failed its check on changes. For about 35 chalcogenide glasses and films at room temperature, it gave a median of about 0.75 of the measured value, and 0.6 to 1.15 for eight in ten. Most bulk selenides read about 0.7, as did Ge₂Sb₂Te₅, the best-measured film, while one laboratory's films and two Te-rich glasses mostly read high. It followed the changes among bulk Ge–Ga–Se glasses, but among like tellurides it did worse than assuming none. Other temperatures are unchecked, and many such glasses soften or crystallise below 600 K.", "at_300_k_w_per_m_k": 0.133, "along_x_y_and_z_at_300_k_w_per_m_k": [0.138, 0.134, 0.126], "by_temperature_w_per_m_k": {"100 K": 0.118, "150 K": 0.126, "200 K": 0.13, "250 K": 0.131, "300 K": 0.133, "400 K": 0.134, "500 K": 0.134, "600 K": 0.135}}, "dielectric_response": {"method": "Perturbation theory in r²SCAN+rVV10 by our DFT code, on one shifted k-point, with the ions' part from the harmonic modes at Γ. One soft mode can dominate that part in a cell.", "known_error": "These weren't checked against measurements, and defect levels in a quenched cell's gap can inflate them. In 99 chalcogenide cells the electronic constant was a median 6% above that of a method in VASP, and the static one 9%.", "electronic_dielectric_constant": 7.53, "static_dielectric_constant": 11.2, "mean_born_charges_e": {"As": 1.75, "Ge": 2.48, "Se": -1.15}}, "run_times": ["r²SCAN+rVV10 relaxation, perturbation theory with a field and Allen–Feldman sums in our DFT code (103 atoms): 1,319 s on 16 vCPUs (AMD EPYC)."]}